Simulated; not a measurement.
{"formula": "MgAu2(SO4)4", "space_group": "Fdd2", "property": "orbital make-up of the electronic states", "method": {"name": "r²SCAN, with Löwdin's projections of the states", "program": "our DFT code", "known_error": "In our tests on 61 crystals, our DFT code and VASP agreed within 0.05 eV on a centre and 1 point on a share nine times in ten, but another choice of orbitals often changes a share by 10 to 60% of itself, and typically moves a centre by 0.1 eV, or by 0.3 for an early metal's d and 0.7 for a metal's p."}, "notes": ["Our DFT code projects the states on free atoms' orbitals, made orthogonal by Löwdin's method, and our own script averages over energy, so counts and shares are approximate.", "A shell's centre is the mean energy of the middle 80% of its filled states, over all its element's atoms, and its marks are the means around their 10% and 90% points. Its count includes its share of the bonds, so a formally empty shell has one too.", "What a shell has below the lowest energy that is counted, as in the 2s bands of N, O and F, is left out, so its count can be short.", "Energies are from the valence-band top, and states are counted down to −12 eV. A shell may have gaps between its marks, so its centre is a mean and needn't be a level. Weight in a distant band can pull a mark far out, and the centre too.", "The shares of the highest filled and the lowest empty state are means over any states that are degenerate with them. Those within 0.3 eV can differ, since a flatter band nearby can outweigh that state.", "The rest of the states lies in shells that aren't named, such as most elements' outer s, or in no orbital, as between the atoms. Most metals' empty p shells aren't projected on, so their neighbours' counts and shares take in part of that weight.", "These states are calculated without spin–orbit coupling, which would split Au 5d.", "The remaining notes are on the crystal's structure and ground state.", "In our tests on compounds of Rh, Ir, Pd, Pt or Au with oxygen or a halogen, the gap in r²SCAN was typically 30 to 50% narrower than HSE06's, which may itself be too wide."], "values": {"filled_shells": {"Au 5d": {"electrons_per_atom": 8.9, "centre_eV": -3.33, "lower_mark_eV": -6.8, "upper_mark_eV": -1.3}, "S 3p": {"electrons_per_atom": 1.2, "centre_eV": -6.28, "lower_mark_eV": -8.2, "upper_mark_eV": -2.9}, "O 2p": {"electrons_per_atom": 4.8, "centre_eV": -3.19, "lower_mark_eV": -7.6, "upper_mark_eV": -0.6}}, "shares_within_0.3_eV_of_the_valence_band_top_percent": {"O 2p": 88, "Au 5d": 11, "the rest": 1}, "shares_within_0.3_eV_of_the_conduction_band_bottom_percent": {"O 2p": 51, "Au 5d": 40, "S 3p": 1, "the rest": 7}, "shares_of_the_highest_filled_state_percent": {"O 2p": 79, "Au 5d": 20, "the rest": 1}, "shares_of_the_lowest_empty_state_percent": {"O 2p": 49, "Au 5d": 40, "S 3p": 2, "the rest": 8}}, "structure": {"cell": {"a": 14.515, "b": 16.761, "c": 10.364}, "sites": [["Mg", "8a", 0, 0, 0.0002], ["Au", "16b", 0.0946, 0.1222, 0.5499], ["S", "16b", 0.0565, 0.1272, 0.2594], ["S", "16b", 0.1122, 0.3798, 0.0949], ["O", "16b", 0.0283, 0.3257, 0.0711], ["O", "16b", 0.0298, 0.3228, 0.7782], ["O", "16b", 0.0492, 0.074, 0.1505], ["O", "16b", 0.0626, 0.0756, 0.8713], ["O", "16b", 0.0665, 0.0732, 0.3767], ["O", "16b", 0.0939, 0.4414, 0.1867], ["O", "16b", 0.1215, 0.1741, 0.7176], ["O", "16b", 0.1191, 0.434, 0.5034]], "relaxed_in": "r²SCAN", "starting_structure": "a calculated one from the Materials Project"}, "ground_state": {"method": "r²SCAN", "program": "our DFT code", "energy_above_hull_meV_per_atom": 0, "magnetic_order": "none"}, "run_times": {"this_property": ["Our DFT code, r²SCAN single point with density of states (46 atoms, 4×4×4 k-mesh, 8×8×8 k-mesh for the density of states): 3.4 min on 16 vCPUs (AMD EPYC)."]}}